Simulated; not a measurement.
{"film": "NiAl", "face": "NiAl(110)", "precursor": "Ni(iPr-amd)2", "co_reactants": ["AlCl3", "H2"], "abbreviations": {"HiPr-amd": "N,N'-diisopropylacetamidine, C8H18N2", "iPr-amd": "N,N'-diisopropylacetamidinate, C8H17N2"}, "about": "A calculated cycle of thermal atomic layer deposition (ALD), in growth on one face of the film itself, so it says nothing of nucleation on another material. Its values are calculated, and use a measurement only where they say so. The precursor and the process may never have been tried, and volatility wasn't calculated. * marks an adsorbed species, (g) a gas and (s) a solid. Formulas show which atoms are joined, and no multiple bonds.", "caveat": "In rev-vdW-DF2's tests of this slab with Cl, CO and an adatom, a finer k-mesh than the energies' moved an energy of adsorption by up to 0.02 eV (1.2%), a wider cell (where the site was the same) by 0.01 eV (1.1%), and more held layers by 0.04 eV (2.9%), where the percentages are of those energies' mean size.", "series": ["Thermal ALD on NiAl(110) with AlCl3 and then H2, in which the metal's precursor changes", "Thermal ALD on NiAl(110) from Ni(iPr-amd)2, in which the co-reactant changes", "Thermal ALD from Ni(iPr-amd)2 and AlCl3 and then H2, in which the film or its face changes"], "conditions": "Ni(iPr-amd)2 at 10 Pa for 2 s, then AlCl3 at 100 Pa for 10 s, then H2 at 100 Pa for 10 s, each followed by 5 s in vacuum. Single AlCl3 units are in equilibrium with larger molecules, which are taken to land as such units with no barrier.", "method": {"slab": "The slab was cut from the crystal at rev-vdW-DF2's lattice (a = 2.881 Å), and is 6.2 Å thick, with its lowest 50% of atoms held and Al and Ni outermost. In rev-vdW-DF2 it had the lowest surface energy of 8 endings of 5 low-index faces that aren't polar, each in its smallest cell, at chemical potentials midway between those of the film's equilibria with its two neighbouring solids.", "dft": "Plane-wave PAW DFT in our DFT code. Each adsorbed fragment and each step was calculated alone on a slab about 11 to 14 Å wide. Learned potentials proposed poses and paths, and rev-vdW-DF2 gave the structures and the adsorbates' harmonic vibrations. r²SCAN+rVV10, optB88-vdW and RPBE are single points on those. optB88-vdW is close kin to rev-vdW-DF2, so their agreement shows little. RPBE has no dispersion, and can leave a molecule unbound on those structures, which acts as a false barrier to its landing, so its kinetics means little for bulky precursors.", "network": "The steps were listed by rule: the loss of each ligand, the scissions of small fragments, chosen transfers of H and of ligands, and the ways to volatile products. A step outside that list may be faster. A metal complex or silane that any of our cycles doses is taken only in the pose in which it lands, even where a step makes it on the face. Some have a form that is lower by 0.2 to about 2 eV, so such a step can be far too slow. A larger ligand breaks down only by the one or two routes that a rough search with the learned potential PET-MAD found easiest, and takes H in one order. That choice matters: for one Ru precursor, adding other cycles' carbon fragments cut the growth 7 to 600 times, and the precursor's own deposition thousands of times. The co-reactant by itself runs on all this cycle's steps, which depend on the precursor's ligands, so its own deposit, and whether growth counts as self-limited, can differ greatly between cycles on one face.", "rates": "Harmonic transition-state theory, on the adsorbates' own modes less a saddle's lowest, with those under 50 cm⁻¹ raised to that, and ideal gases with their full entropy. There's no tunnelling, and equivalent paths count once. Diffusion and a molecule's landing in its adsorbed state are assumed to have no barrier. An atom joins or leaves a solid, with no barrier, as a bare adatom. On a flat face a lone one usually lies well above the solid, so the last ligand may leave more easily at a real step or island. A metal atom can also do so with one of the face's O, as at a kink, and in a further run with one halogen. Either can give etching, which may or may not be real. Where DFT's layers of a compound film's own elements, or of Al or Zn, gather into islands, atoms also pass straight between those and the solids, which can speed etching as well as growth, though a step's values are a lone adatom's. Other atoms first have to leave theirs.", "simulation": "Our own mean-field rate equations, with 15 sites a nm² and nothing fitted to measurements, ran from the clean face for up to 100 cycles. Residues can go on building up for thousands, so even a growth that isn't marked as still changing may later fall, or stop. By-products never return, one with a metal, Si or B but no C or H leaves no faster than its vapour pressure in that functional allows (where it isn't also a reactant, and the calculated solids and 100 Pa of O2 can make it up; RPBE's is often many powers of ten above the others', and can give false etching), and the face keeps its structure. In a cycle, residues stay on top and block the face, and a solid that their chemical potentials favour is only noted. The precursor was also run by itself, on the steps that all its cycles on this face share, and once more with its metal's carbides, nitrides, oxides and phosphides free to grow and one atomic layer of the film within reach. Any carbon of its own can also become graphite, with no barrier, in a third such run, and in no other. In those three its own O, and its N except on a nitride, are crowded as its other fragments are. No other solid has a surface of its own, so the model can miss the growth of an oxide that ends a real window. The cycles ended sooner only where they repeated exactly, or were very slow to integrate. Any others are marked as still changing if their deposit varied by over 5% plus 0.005 atoms a nm² in the last 30, unless they swing. A swing's mean can depend on the time steps. The metal and each calculated compound of the film's two elements can grow, with no barrier to nucleation or to mixing, though a bare metal atom reaches a compound only through its pure solid, and one atomic layer of the earlier film can react in each cycle, or in the whole of a reactant's run by itself. Many windows rest on that depth. Bare foreign adatoms that are under 1e-20 a site name no solid, unless the face also holds islands of them, or bare carbon chains.", "crowding": "A fragment's binding weakens as in DFT's layers of it, or of one with the same two or more atoms other than H, and steeply beyond the densest, which a small cell can make too sharp for a large ligand. Any other, and NH3, is raised by the layer's spreading pressure times its van der Waals footprint, and if it's volatile by at most its binding. Any attraction in DFT's layers is left out, unless single atoms gather into islands. A gas with a calculated vapour pressure counts as volatile above 1e-4 Pa, a sharp switch that can itself start or stop the growth. Only this cycle's own layers lend their curves, so another cycle on this face may crowd the same fragment differently. A molecule that may lie on top of the layer takes almost no room, so one that evaporates slowly can pile up past a layer. A metal complex's saddle is raised as its reactants are, and any other by the mean of its two sides. There are no hydrogen bonds between unlike species, so NH3 and H2O are hindered too much. In 5678 of our rev-vdW-DF2 calculations of a fragment or a saddle in a layer of another, made after this rule was chosen, the mean rise was 0.52 eV, and 0.80 eV by this rule, whose mean error was 0.50 eV (77% of the rises' mean size). 40% of those layers were of O, CO, Cl or F, and 75% on pure metals. A full layer can jam, since a step's products need their whole size in it, which can give a false lack of growth. Growth can be very sensitive to those sizes: making one residue 7% smaller cut one cycle's a hundredfold, and giving fragments that differ only in H their own sizes, in place of one, moved some onsets by over 200 K, in several functionals alike. The model also assumes that H crowds only H, that bare metal atoms crowd only each other, that a co-reactant's own O, N, halogen, Si, B, Al or Zn species crowd only each other (but for O beside a halide or oxide precursor), and that all the rest crowd each other. In DFT's layers those groups do crowd each other. The assumption stands in for a real layer's defects and for reactions on top of it, so the groups' amounts can add up to more than a real face holds. One further run has a single group. Where a layer was calculated in two cells, and its lone fragment binds more strongly in the wider one than in the narrower, that gain is left out, as is any smaller repulsion."}, "checks_against_measurements": ["This model missed our pass mark against published processes (70% of each outcome right, and temperatures within 50 K, better than guessing their median and 75% in order). So did an earlier version, whose cases guided its changes. It ran at its own doses, on flat faces, and is fitted to no case, but wasn't built blind to any. Growth counted, self-limited or not, at any temperature that the paper tried, unless one foreign solid stayed favoured. The figures are rev-vdW-DF2's. Its new cases are too few for a pass. Of 6 processes that grew the metal, it grew it in 3, but all of those are just old cases with one more dose. In 6 that grew an oxide or a nitride, it grew no metal, but nothing else either. For 7 precursors, its temperatures of decomposition were a mean 219 K from the published ones (42% of the absolute temperature; +162 K with its sign), or 120 K (23%; +40 K) if their carbon can become graphite, against 85 K for guessing their median. Many of the published ones are only upper bounds, and one is disputed. On the old cases, which are no test of the changes, it grew the metal in 19 of the 24 that did (RPBE in 4, and rev-vdW-DF2 in 2 if every adsorbate crowds every other), and wrongly in 3 of the 11 that didn't. It was off by 78 K (16%; +58 K) in 18 lowest reported temperatures of growth, against 47 K for guessing, and by 267 K (50%; +255 K) in 8 of decomposition, or 126 K (24%; +37 K) with graphite, against 86 K. Temperatures outside 50 to 650 °C count as those ends, and without graphite 9 of the 15 precursors didn't decompose below 650 °C. Most of the processes that grew the metal burn the ligands of Ru, Rh or Ir, and none confirms the model's growth from a chloride, or of a silicide or an aluminide.", "Against the tabulated enthalpies of 26 whole reactions of 12 precursors (halides, carbonyls and RuO₄), for each molecule of precursor, the mean absolute error was 1.57 eV (47% of the mean size) in rev-vdW-DF2, 1.59 (47%) in r²SCAN+rVV10, 1.94 (57%) in optB88-vdW and 1.76 (52%) in RPBE. Every one was too far uphill in every method, so the methods' spread doesn't show this error. VASP repeated three of them in all but RPBE, and was a further 0.05 to 0.36 eV uphill (2% to 13% of the error). In rev-vdW-DF2, 93 differences between them of over 0.3 eV (5.1 on average) were 15% off, and 95% had the right sign. So rev-vdW-DF2 missed our pass mark (0.5 eV and 15%). For 3 that burn two precursors' ligands, the mean absolute error was 5.53 eV (8.9% of the mean size) in rev-vdW-DF2, 4.46 (7.1%) in r²SCAN+rVV10, 5.67 (9.1%) in optB88-vdW and 4.88 (7.8%) in RPBE. So rev-vdW-DF2 missed our pass mark (the same).", "Against 15 barriers of small molecules on Ru, Rh, Ir and NiAl, derived from measurements (three are those of functionals that match molecular beams, one of them RPBE), the mean absolute error was 0.41 eV (46% of the mean size) in rev-vdW-DF2, 0.50 (55%) in r²SCAN+rVV10, 0.35 (39%) in optB88-vdW and 0.16 (18%) in RPBE. On average rev-vdW-DF2 put the 7 from the gas 0.56 eV (77%) too low, the 5 splittings on the surface 0.29 eV (31%) too low and the 3 recombinations 0.28 eV (22%) too high. In rev-vdW-DF2, 29 differences between them of over 0.2 eV (0.87 on average) were 58% off, and 86% had the right sign. So rev-vdW-DF2 missed our pass mark (0.2 eV and 25%, with differences under 50% off and 85% right in sign). RPBE met it. Trends between faces are barely tested. No measured case had a halogen, a precursor or a large ligand, or was on Mo or a silicide.", "Against 9 binding energies of H, O and small molecules on Ru, Rh and Ir, derived from measurements, the mean absolute error was 0.33 eV (29% of the mean size) in rev-vdW-DF2, 0.49 (43%) in r²SCAN+rVV10, 0.33 (29%) in optB88-vdW and 0.29 (25%) in RPBE. In rev-vdW-DF2, all of them were too strong. RPBE's error is mostly that of NH₃ and two alkanes, which it binds too weakly or not at all. In rev-vdW-DF2, 7 differences between them of over 0.2 eV (0.61 on average) were 25% off, and 100% had the right sign. So rev-vdW-DF2 missed our pass mark (0.2 eV and 25%, with differences under 50% off and 85% right in sign). Trends between faces are barely tested. No measured case had a halogen, a precursor or a large ligand, or was on Mo or a compound."], "this_network": {"fragments": 94, "steps": {"with a saddle": 131, "with no saddle on their lowest proposed path": 2, "dropped, since a fragment of theirs falls apart by itself": 1}, "layers": 16}, "how_steps_are_given": "Each functional's list is the reaction energy and the barrier (electronic, in eV), and log10 of the rate constant per second at 200, 300 and 400 °C. All are for the bare face, and count from reactants that lie apart, so crowding changes them. A rate is the constant times each reactant's coverage, and a landing's is for one site at its dose's pressure. The bonds and the prefactor are rev-vdW-DF2's, and the prefactor goes with the electronic barrier at 300 °C. The lists of fastest steps rank only scissions, chosen transfers and desorption, and not additions or most other reverse steps, which may be faster.", "cycle": {"simulation": "rev-vdW-DF2's at 325 °C", "outcome": "self-limited growth, off the film's composition, with solid AlN favoured", "its last cycle's balance for each Ni atom, to two figures, without traces but with side reactions, which an endless supply of gas can make huge": "Ni(iPr-amd)2(g) + 0.052 [AlCl3]2(g) + 0.23 AlCl3(g) → 0.33 Ni3Al(s) + 0.61 HiPr-amd(g) + 0.19 CH3CH(CH3)NC(CH3)NC(CH3)CH3(g) + 1.2 CH3CHCH2(g) + 0.6 CH3CCH(g) + 1.2 CH3CN(g) + 0.11 C2H4(g) + 0.28 C2H2(g) + 0.94 HCN(g) + 1.5 H2(g) + HCl(g) + 0.22 NH3(g)", "route": "One closed route along that cycle's net flows, for one unit of Ni3Al. Others run beside it, so its net reaction needn't be the balance.", "net": {"reaction": "3 Ni(iPr-amd)2(g) + AlCl3(g) + 3/2 H2(g) → Ni3Al(s) + 3 HiPr-amd(g) + 3 CH3CHCH2(g) + 3 CH3CCH(g) + 3 CH3CN(g) + 3 HCl(g) + 3 NH3(g)", "electronic energy, and free energy at 200, 300 and 400 °C with each gas at 1 bar, in eV": {"rev-vdW-DF2": [9.57, -1.87, -4.05, -6.2], "r²SCAN+rVV10": [10.66, -0.79, -2.96, -5.12], "optB88-vdW": [10.01, -1.44, -3.61, -5.77], "RPBE": [4.84, -6.6, -8.78, -10.93]}, "agreement": "The functionals agree on the sign at 300 °C, where they differ by up to 5.82 eV, or 120% of its mean size.", "by_other_methods": {"about": "Enthalpy at 298 K, partly from measurement. The gases and the solid's free atoms are in each method, in Gaussians, with rev-vdW-DF2's vibrations. The atoms condense by their elements' measured enthalpies of sublimation (CRC Handbook, 2000), and a compound forms from its elements in rev-vdW-DF2. It has no spin–orbit coupling, whose lowering of a heavy atom would put deposition further downhill. No rate or simulation uses it. Against the tabulated enthalpies of 12 reductions of gaseous halides and oxides by H₂, the mean absolute error was 0.46 eV (20% of the mean size) in ωB97M-V, 0.55 (23%) in ωB97M(2) and 0.35 (15%) in CCSD(T). So ωB97M-V missed our pass mark (0.5 eV and 15%). On the 26 reactions by which the slabs' methods were checked, the mean absolute error was 0.72 eV (21% of the mean size) in ωB97M-V, 0.85 (25%) in ωB97M(2) and 0.32 (9.4%) in CCSD(T). On the 3 that burn ligands, the mean absolute error was 1.68 eV (2.7% of the mean size) in ωB97M-V, 1.68 (2.7%) in ωB97M(2) and 0.32 (2.1%) in CCSD(T) (on the 1 that gave a value). No scored case had Rh or Ir. The double hybrid ωB97M(2) can break down on Ni and Co complexes: it gives 4.0 eV for Ni(CO)4 → Ni + 4 CO, over twice CCSD(T)'s 1.9. No scored case had Co.", "enthalpy_at_25_°C_eV": {"ωB97M-V": 7.88, "ωB97M(2)": 8.71}}}, "doses": [{"dose": "Ni(iPr-amd)2", "sum": "3 Ni(iPr-amd)2(g) → 3 Ni(s) + 3 HiPr-amd(g) + 3 CH3CHCH2(g) + 3 CH3CCH(g) + 3 CH3CN(g) + 9/2 H2(g) + 3 N*", "steps": [{"step": "Ni(iPr-amd)2(g) → Ni(iPr-amd)2*", "times": "3", "rev-vdW-DF2": [-2.07, 0.0, 3.6, 3.6, 3.6], "r²SCAN+rVV10": [-2.23, 0.0, 3.6, 3.6, 3.6], "optB88-vdW": [-2.36, 0.0, 3.6, 3.6, 3.6], "RPBE": [1.0, 1.0, -15.9, -13.9, -12.5]}, {"step": "Ni(iPr-amd)2* → Ni(iPr-amd)* + iPr-amd*", "times": "3", "rev-vdW-DF2": [-1.42, 0.21, 10.8, 11.2, 11.4], "r²SCAN+rVV10": [-1.31, 0.03, 12.6, 12.7, 12.7], "optB88-vdW": [-1.35, 0.19, 11.0, 11.3, 11.6], "RPBE": [-1.85, 0.27, 10.1, 10.6, 10.9], "bonds_at_the_saddle": "Ni–N 2.82 Å", "log10_prefactor": 13.0}, {"step": "Ni(iPr-amd)* → Ni(CH3CH(CH2)NC(CH3)NCH(CH3)CH3)* + H*", "times": "3", "rev-vdW-DF2": [0.47, 0.75, 6.1, 7.3, 8.1], "r²SCAN+rVV10": [0.25, 0.74, 6.3, 7.4, 8.2], "optB88-vdW": [0.59, 0.84, 5.1, 6.5, 7.4], "RPBE": [0.84, 0.85, 4.8, 6.1, 7.1], "bonds_at_the_saddle": "C–H 1.58 Å", "log10_prefactor": 13.9}, {"step": "Ni(CH3CH(CH2)NC(CH3)NCH(CH3)CH3)* → Ni* + CH3CH(CH2)NC(CH3)NCH(CH3)CH3*", "times": "3", "rev-vdW-DF2": [0.2, 0.42, 7.8, 8.6, 9.2], "r²SCAN+rVV10": [0.34, 0.56, 6.3, 7.4, 8.1], "optB88-vdW": [0.17, 0.42, 7.9, 8.7, 9.2], "RPBE": [0.34, 0.71, 4.8, 6.1, 7.1], "bonds_at_the_saddle": "Ni–N 3.12 Å", "log10_prefactor": 12.3}, {"step": "CH3CH(CH2)NC(CH3)NCH(CH3)CH3* → CH3CH(CH3)NC(CH3)N* + CH3CHCH2*", "times": "3", "rev-vdW-DF2": [-0.24, 0.75, 5.7, 7.1, 8.1], "r²SCAN+rVV10": [-0.3, 0.79, 5.4, 6.8, 7.8], "optB88-vdW": [-0.23, 0.71, 6.2, 7.5, 8.4], "RPBE": [-0.33, 0.94, 3.7, 5.4, 6.7], "bonds_at_the_saddle": "C–N 2.11 Å", "log10_prefactor": 13.7}, {"step": "CH3CH(CH3)NC(CH3)N* → CH3C(CH3)NC(CH3)N* + H*", "times": "3", "rev-vdW-DF2": [0.64, 1.01, 3.4, 5.0, 6.1], "r²SCAN+rVV10": [0.52, 0.98, 3.7, 5.2, 6.3], "optB88-vdW": [0.76, 1.11, 2.3, 4.1, 5.3], "RPBE": [0.81, 1.31, 0.2, 2.3, 3.8], "bonds_at_the_saddle": "C–H 1.79 Å", "log10_prefactor": 13.8}, {"step": "CH3C(CH3)NC(CH3)N* → CH3C(CH2)NC(CH3)N* + H*", "times": "3", "rev-vdW-DF2": [0.08, 0.69, 7.2, 8.2, 8.9], "r²SCAN+rVV10": [0.06, 0.74, 6.7, 7.8, 8.6], "optB88-vdW": [0.04, 0.7, 7.1, 8.1, 8.8], "RPBE": [0.03, 0.84, 5.6, 6.9, 7.8], "bonds_at_the_saddle": "C–H 1.69 Å", "log10_prefactor": 14.3}, {"step": "CH3C(CH2)NC(CH3)N* → CH3C(CH)NC(CH3)N* + H*", "times": "3", "rev-vdW-DF2": [-0.01, 0.68, 5.9, 6.9, 7.7], "r²SCAN+rVV10": [-0.24, 0.53, 7.5, 8.2, 8.8], "optB88-vdW": [0.13, 0.84, 4.2, 5.5, 6.4], "RPBE": [0.38, 1.07, 1.7, 3.5, 4.7], "bonds_at_the_saddle": "C–H 1.62 Å", "log10_prefactor": 12.9}, {"step": "CH3C(CH)NC(CH3)N* → CH3C(CH)N* + CH3CN*", "times": "3", "rev-vdW-DF2": [0.34, 1.36, -0.4, 2.0, 3.7], "r²SCAN+rVV10": [0.19, 1.37, -0.5, 2.0, 3.7], "optB88-vdW": [0.35, 1.34, -0.1, 2.2, 3.9], "RPBE": [0.39, 1.5, -1.8, 0.8, 2.7], "bonds_at_the_saddle": "N–C 2.05 Å", "log10_prefactor": 14.0}, {"step": "CH3C(CH)N* → CH3C(C)N* + H*", "times": "3", "rev-vdW-DF2": [0.48, 1.0, 3.7, 5.3, 6.5], "r²SCAN+rVV10": [0.42, 1.0, 3.6, 5.3, 6.5], "optB88-vdW": [0.52, 1.05, 3.2, 4.9, 6.1], "RPBE": [0.57, 1.1, 2.6, 4.4, 5.7], "bonds_at_the_saddle": "C–H 1.69 Å", "log10_prefactor": 14.1}, {"step": "iPr-amd* + H* → HiPr-amd*", "times": "3", "rev-vdW-DF2": [0.2, 0.8, 4.5, 6.0, 7.0], "r²SCAN+rVV10": [0.35, 0.91, 3.4, 5.1, 6.2], "optB88-vdW": [0.17, 0.84, 4.1, 5.7, 6.8], "RPBE": [-0.3, 0.78, 4.8, 6.2, 7.2], "bonds_at_the_saddle": "N–H 1.40 Å", "log10_prefactor": 13.1}, {"step": "HiPr-amd* → HiPr-amd(g)", "times": "3", "rev-vdW-DF2": [1.4, 1.4, 4.6, 7.1, 8.8], "r²SCAN+rVV10": [1.47, 1.47, 3.9, 6.4, 8.2], "optB88-vdW": [1.56, 1.56, 3.0, 5.7, 7.6], "RPBE": [0.05, 0.05, 13.0, 13.1, 13.1], "log10_prefactor": 19.4}, {"step": "CH3C(C)N* → CH3CC* + N*", "times": "3", "rev-vdW-DF2": [0.04, 1.23, 1.0, 3.3, 4.9], "r²SCAN+rVV10": [-0.06, 1.27, 0.6, 2.9, 4.6], "optB88-vdW": [0.0, 1.18, 1.7, 3.8, 5.3], "RPBE": [0.15, 1.2, 1.4, 3.6, 5.2], "bonds_at_the_saddle": "C–N 2.08 Å", "log10_prefactor": 14.1}, {"step": "CH3CHCH2* → CH3CHCH2(g)", "times": "3", "rev-vdW-DF2": [0.42, 0.42, 13.0, 13.1, 13.1], "r²SCAN+rVV10": [0.55, 0.55, 11.7, 12.5, 13.1], "optB88-vdW": [0.38, 0.38, 13.0, 13.1, 13.1], "RPBE": [-0.35, 0.0, 13.0, 13.1, 13.1], "log10_prefactor": 16.7}, {"step": "CH3CC* + H* → CH3CCH*", "times": "3", "rev-vdW-DF2": [-0.39, 0.94, 3.6, 5.4, 6.7], "r²SCAN+rVV10": [-0.33, 0.98, 3.2, 5.1, 6.4], "optB88-vdW": [-0.42, 1.0, 3.0, 4.9, 6.2], "RPBE": [-0.5, 0.85, 4.6, 6.2, 7.3], "bonds_at_the_saddle": "C–H 1.58 Å", "log10_prefactor": 13.7}, {"step": "CH3CCH* → CH3CCH(g)", "times": "3", "rev-vdW-DF2": [2.01, 2.01, -3.4, 0.2, 2.7], "r²SCAN+rVV10": [2.29, 2.29, -6.5, -2.4, 0.5], "optB88-vdW": [1.94, 1.94, -2.7, 0.8, 3.2], "RPBE": [1.13, 1.13, 5.8, 7.8, 9.2], "log10_prefactor": 17.8}, {"step": "CH3CN* → CH3CN(g)", "times": "3", "rev-vdW-DF2": [1.11, 1.11, 5.4, 7.4, 8.7], "r²SCAN+rVV10": [1.38, 1.38, 2.6, 5.0, 6.7], "optB88-vdW": [1.07, 1.07, 5.9, 7.8, 9.1], "RPBE": [0.13, 0.13, 13.0, 13.1, 13.1], "log10_prefactor": 17.2}, {"step": "2 H* → H2*", "times": "9/2", "note": "Its top is the highest of several saddles.", "rev-vdW-DF2": [0.57, 0.78, 5.4, 6.9, 7.9], "r²SCAN+rVV10": [0.86, 0.87, 4.4, 6.1, 7.3], "optB88-vdW": [0.44, 0.78, 5.5, 7.0, 8.0], "RPBE": [0.36, 0.74, 5.8, 7.3, 8.3], "bonds_at_the_saddle": "H–H 1.26 Å", "log10_prefactor": 13.8}, {"step": "H2* → H2(g)", "times": "9/2", "rev-vdW-DF2": [0.04, 0.04, 11.8, 11.7, 11.6], "r²SCAN+rVV10": [0.04, 0.04, 11.8, 11.7, 11.6], "optB88-vdW": [0.05, 0.05, 11.6, 11.6, 11.5], "RPBE": [-0.01, 0.0, 12.3, 12.1, 11.9], "log10_prefactor": 12.0}, {"step": "Ni* → Ni(s)", "times": "3", "reaction_energy_eV": {"rev-vdW-DF2": -0.96, "r²SCAN+rVV10": -1.2, "optB88-vdW": -0.92, "RPBE": -0.87}}]}, {"dose": "AlCl3", "sum": "3 Ni(s) + AlCl3(g) → Ni3Al(s) + 3 Cl*", "steps": [{"step": "AlCl3(g) → AlCl3*", "rev-vdW-DF2": [-1.69, 0.0, 4.0, 4.7, 4.8], "r²SCAN+rVV10": [-1.83, 0.0, 3.1, 4.2, 4.7], "optB88-vdW": [-1.73, 0.0, 3.8, 4.7, 4.8], "RPBE": [-0.78, 0.0, 4.8, 4.8, 4.8]}, {"step": "AlCl3* → AlCl2* + Cl*", "rev-vdW-DF2": [0.25, 0.35, 9.1, 9.7, 10.2], "r²SCAN+rVV10": [0.15, 0.31, 9.5, 10.1, 10.5], "optB88-vdW": [0.33, 0.4, 8.5, 9.3, 9.8], "RPBE": [0.35, 0.47, 7.9, 8.7, 9.3], "bonds_at_the_saddle": "Al–Cl 2.91 Å", "log10_prefactor": 12.8}, {"step": "AlCl2* → AlCl* + Cl*", "rev-vdW-DF2": [0.41, 0.45, 7.8, 8.6, 9.2], "r²SCAN+rVV10": [0.33, 0.43, 8.1, 8.8, 9.4], "optB88-vdW": [0.46, 0.48, 7.5, 8.4, 9.0], "RPBE": [0.5, 0.54, 6.9, 7.9, 8.6], "bonds_at_the_saddle": "Al–Cl 3.14 Å", "log10_prefactor": 12.6}, {"step": "AlCl* → Al* + Cl*", "rev-vdW-DF2": [1.08, 1.11, 0.6, 2.6, 4.1], "r²SCAN+rVV10": [1.2, 1.29, -1.3, 1.1, 2.7], "optB88-vdW": [1.1, 1.12, 0.4, 2.5, 4.0], "RPBE": [1.43, 1.47, -3.2, -0.5, 1.4], "bonds_at_the_saddle": "Al–Cl 3.38 Å", "log10_prefactor": 12.4}, {"step": "3 Ni(s) + Al* → Ni3Al(s)", "reaction_energy_eV": {"rev-vdW-DF2": -1.93, "r²SCAN+rVV10": -1.96, "optB88-vdW": -1.88, "RPBE": -2.0}}]}, {"dose": "H2", "sum": "6 H2(g) + 3 Cl* + 3 N* → 3 HCl(g) + 3 NH3(g)", "steps": [{"step": "H2(g) → H2*", "times": "6", "rev-vdW-DF2": [-0.04, 0.0, 5.8, 5.7, 5.7], "r²SCAN+rVV10": [-0.04, 0.0, 5.8, 5.7, 5.7], "optB88-vdW": [-0.05, 0.0, 5.8, 5.7, 5.7], "RPBE": [0.01, 0.01, 5.8, 5.7, 5.7]}, {"step": "H2* → 2 H*", "times": "6", "note": "Its top is the highest of several saddles.", "rev-vdW-DF2": [-0.57, 0.21, 8.8, 9.0, 9.2], "r²SCAN+rVV10": [-0.86, 0.01, 10.9, 10.8, 10.7], "optB88-vdW": [-0.44, 0.33, 7.5, 8.0, 8.3], "RPBE": [-0.36, 0.38, 6.9, 7.5, 7.9], "bonds_at_the_saddle": "H–H 1.26 Å", "log10_prefactor": 10.9}, {"step": "Cl* + H* → HCl*", "times": "3", "rev-vdW-DF2": [1.12, 1.27, 1.0, 3.3, 4.9], "r²SCAN+rVV10": [1.4, 1.53, -1.8, 1.0, 3.0], "optB88-vdW": [1.07, 1.26, 1.1, 3.4, 5.0], "RPBE": [0.75, 1.06, 3.2, 5.1, 6.5], "bonds_at_the_saddle": "Cl–H 1.49 Å", "log10_prefactor": 14.4}, {"step": "HCl* → HCl(g)", "times": "3", "rev-vdW-DF2": [0.23, 0.23, 11.6, 11.9, 12.1], "r²SCAN+rVV10": [0.24, 0.24, 11.6, 11.9, 12.1], "optB88-vdW": [0.27, 0.27, 11.2, 11.6, 11.9], "RPBE": [0.0, 0.0, 13.0, 13.1, 13.1], "log10_prefactor": 14.0}, {"step": "H* + N* → NH*", "times": "3", "rev-vdW-DF2": [-0.43, 1.31, -0.5, 1.9, 3.6], "r²SCAN+rVV10": [-0.34, 1.45, -1.9, 0.7, 2.6], "optB88-vdW": [-0.49, 1.34, -0.8, 1.7, 3.4], "RPBE": [-0.57, 1.26, 0.0, 2.4, 4.0], "bonds_at_the_saddle": "N–H 1.53 Å", "log10_prefactor": 13.5}, {"step": "NH* + H* → NH2*", "times": "3", "rev-vdW-DF2": [0.17, 1.14, 1.5, 3.6, 5.1], "r²SCAN+rVV10": [0.35, 1.24, 0.5, 2.8, 4.3], "optB88-vdW": [0.14, 1.17, 1.2, 3.3, 4.8], "RPBE": [0.01, 1.1, 2.0, 4.0, 5.4], "bonds_at_the_saddle": "N–H 1.41 Å", "log10_prefactor": 13.6}, {"step": "NH2* + H* → NH3*", "times": "3", "rev-vdW-DF2": [-0.12, 1.02, 3.1, 5.0, 6.3], "r²SCAN+rVV10": [-0.07, 1.12, 2.0, 4.0, 5.5], "optB88-vdW": [-0.11, 1.03, 3.0, 4.9, 6.2], "RPBE": [-0.32, 0.94, 3.9, 5.6, 6.8], "bonds_at_the_saddle": "N–H 1.65 Å", "log10_prefactor": 13.9}, {"step": "NH3* → NH3(g)", "times": "3", "rev-vdW-DF2": [0.88, 0.88, 6.7, 8.1, 9.1], "r²SCAN+rVV10": [0.98, 0.98, 5.6, 7.2, 8.3], "optB88-vdW": [0.88, 0.88, 6.6, 8.0, 9.0], "RPBE": [0.48, 0.48, 10.9, 11.6, 12.0], "log10_prefactor": 15.8}]}]}, "competing_reactions": {"fastest_steps_of_each_reactant_and_ligand": {"Ni(iPr-amd)2*": [{"step": "Ni(iPr-amd)2* → Ni(iPr-amd)* + iPr-amd*", "values": "as above"}, {"step": "Ni(iPr-amd)2* + H* → Ni(iPr-amd)* + HiPr-amd*", "note": "Its top is the highest of several saddles.", "rev-vdW-DF2": [-1.22, 0.49, 7.6, 8.6, 9.2], "r²SCAN+rVV10": [-0.97, 0.64, 6.1, 7.3, 8.1], "optB88-vdW": [-1.18, 0.55, 7.0, 8.1, 8.8], "RPBE": [-2.15, 0.6, 6.5, 7.6, 8.4], "bonds_at_the_saddle": "Ni–N 1.99 Å, N–H 1.46 Å", "log10_prefactor": 12.9}, {"step": "Ni(iPr-amd)2* → Ni(CH3CH(CH2)NC(CH3)NCH(CH3)CH3)(iPr-amd)* + H*", "rev-vdW-DF2": [-0.84, 0.97, 3.9, 5.5, 6.6], "r²SCAN+rVV10": [-0.94, 0.77, 6.1, 7.2, 8.1], "optB88-vdW": [-0.71, 1.09, 2.6, 4.4, 5.7], "RPBE": [-0.17, 1.24, 1.0, 3.1, 4.5], "bonds_at_the_saddle": "C–H 1.60 Å", "log10_prefactor": 14.0}, {"step": "Ni(iPr-amd)2* → Ni(iPr-amd)2(g)", "rev-vdW-DF2": [2.07, 2.07, -0.2, 3.6, 6.2], "r²SCAN+rVV10": [2.23, 2.23, -1.9, 2.2, 5.0], "optB88-vdW": [2.36, 2.36, -3.3, 1.0, 4.0], "RPBE": [-1.0, 0.0, 13.0, 13.1, 13.1], "log10_prefactor": 21.8}], "AlCl3*": [{"step": "AlCl3* → AlCl2* + Cl*", "values": "as above"}, {"step": "AlCl3* → AlCl3(g)", "rev-vdW-DF2": [1.69, 1.69, -0.9, 2.0, 4.1], "r²SCAN+rVV10": [1.83, 1.83, -2.4, 0.8, 3.0], "optB88-vdW": [1.73, 1.73, -1.4, 1.6, 3.7], "RPBE": [0.78, 0.78, 8.7, 10.0, 10.8], "log10_prefactor": 16.9}], "H2*": [{"step": "H2* → H2(g)", "values": "as above"}, {"step": "H2* → 2 H*", "values": "as above"}], "iPr-amd*": [{"step": "iPr-amd* → CH3CH(CH2)NC(CH3)NCH(CH3)CH3* + H*", "rev-vdW-DF2": [0.41, 1.2, 1.0, 3.0, 4.4], "r²SCAN+rVV10": [0.22, 1.14, 1.6, 3.5, 4.8], "optB88-vdW": [0.5, 1.31, -0.2, 2.0, 3.6], "RPBE": [0.64, 1.38, -1.1, 1.3, 3.0], "bonds_at_the_saddle": "C–H 1.56 Å", "log10_prefactor": 13.5}, {"step": "iPr-amd* → CH3CH(CH3)NC(CH3)NC(CH3)CH3* + H*", "rev-vdW-DF2": [0.5, 1.2, 1.0, 2.9, 4.3], "r²SCAN+rVV10": [0.32, 1.16, 1.5, 3.3, 4.6], "optB88-vdW": [0.64, 1.33, -0.3, 1.9, 3.4], "RPBE": [0.83, 1.72, -4.5, -1.6, 0.4], "bonds_at_the_saddle": "C–H 1.65 Å", "log10_prefactor": 13.5}]}, "the_precursor_alone": {"about": "One dose and purge of the precursor on the clean face at 400 °C, in rev-vdW-DF2's simulation.", "gases_given_off_less_taken_up_per_nm2": {"H2(g)": 14, "CH3CN(g)": 4.7, "CH3CHCH2(g)": 4.7, "Ni(iPr-amd)2(g)": -3.7, "CH3CCH(g)": 2.0, "HCN(g)": 1.9, "HiPr-amd(g)": 1.8}, "left_on_each_nm2": {"C2*": 3.0, "N*": 2.9, "Al(iPr-amd)*": 0.051}, "one_of_its_routes": "3/2 NiAl(s) + Ni(iPr-amd)2(g) → 1/2 Ni5Al3(s) + HiPr-amd(g) + CH3CHCH2(g) + CH3CCH(g) + CH3CN(g) + 3/2 H2(g) + N*", "steps": [{"step": "Ni(iPr-amd)2(g) → Ni(iPr-amd)2*", "values": "as above"}, {"step": "Ni(iPr-amd)2* → Ni(iPr-amd)* + iPr-amd*", "values": "as above"}, {"step": "Ni(iPr-amd)* → Ni(CH3CH(CH2)NC(CH3)NCH(CH3)CH3)* + H*", "values": "as above"}, {"step": "Ni(CH3CH(CH2)NC(CH3)NCH(CH3)CH3)* → Ni* + CH3CH(CH2)NC(CH3)NCH(CH3)CH3*", "values": "as above"}, {"step": "CH3CH(CH2)NC(CH3)NCH(CH3)CH3* → CH3CH(CH3)NC(CH3)N* + CH3CHCH2*", "values": "as above"}, {"step": "CH3CH(CH3)NC(CH3)N* → CH3C(CH3)NC(CH3)N* + H*", "values": "as above"}, {"step": "CH3C(CH3)NC(CH3)N* → CH3C(CH2)NC(CH3)N* + H*", "values": "as above"}, {"step": "CH3C(CH2)NC(CH3)N* → CH3C(CH)NC(CH3)N* + H*", "values": "as above"}, {"step": "CH3C(CH)NC(CH3)N* → CH3C(CH)N* + CH3CN*", "values": "as above"}, {"step": "CH3C(CH)N* → CH3C(C)N* + H*", "values": "as above"}, {"step": "iPr-amd* + H* → HiPr-amd*", "values": "as above"}, {"step": "HiPr-amd* → HiPr-amd(g)", "values": "as above"}, {"step": "CH3C(C)N* → CH3CC* + N*", "values": "as above"}, {"step": "CH3CHCH2* → CH3CHCH2(g)", "values": "as above"}, {"step": "CH3CC* + H* → CH3CCH*", "values": "as above"}, {"step": "CH3CCH* → CH3CCH(g)", "values": "as above"}, {"step": "CH3CN* → CH3CN(g)", "values": "as above"}, {"step": "2 H* → H2*", "times": "3/2", "values": "as above"}, {"step": "H2* → H2(g)", "times": "3/2", "values": "as above"}, {"step": "Ni* → Ni(s)", "values": "as above"}, {"step": "5/2 NiAl(s) → 1/2 Ni5Al3(s) + Al*", "times": "3/5", "reaction_energy_eV": {"rev-vdW-DF2": 1.19, "r²SCAN+rVV10": 1.42, "optB88-vdW": 1.12, "RPBE": 1.33}}, {"step": "2/3 Ni(s) + Al* → 1/3 Ni2Al3(s)", "times": "3/2", "reaction_energy_eV": {"rev-vdW-DF2": -1.22, "r²SCAN+rVV10": -1.33, "optB88-vdW": -1.2, "RPBE": -1.33}}, {"step": "5/9 Ni2Al3(s) → 2/9 Ni5Al3(s) + Al*", "times": "9/10", "reaction_energy_eV": {"rev-vdW-DF2": 0.91, "r²SCAN+rVV10": 1.05, "optB88-vdW": 0.9, "RPBE": 1.02}}]}, "by_thermodynamics": {"about": "Each reactant's most favourable overall reaction by itself or with the film, whatever its rate, among the calculated solids and this network's gases, by rev-vdW-DF2's free energy at 300 °C.", "Ni(iPr-amd)2": {"reaction": "23/2 NiAl(s) + Ni(iPr-amd)2(g) → 5/2 Ni5Al3(s) + 4 AlN(s) + 15/2 C(s) + 17/2 CH4(g)", "electronic energy, and free energy at 200, 300 and 400 °C with each gas at 1 bar, in eV": {"rev-vdW-DF2": [-12.91, -17.78, -18.63, -19.46], "r²SCAN+rVV10": [-13.22, -18.09, -18.94, -19.77], "optB88-vdW": [-13.97, -18.84, -19.69, -20.52], "RPBE": [-11.65, -16.52, -17.37, -18.2]}, "agreement": "The functionals agree on the sign at 300 °C, where they differ by up to 2.32 eV, or 12% of its mean size."}, "AlCl3": {"reaction": "AlCl3(g) → 1/2 [AlCl3]2(g)", "electronic energy, and free energy at 200, 300 and 400 °C with each gas at 1 bar, in eV": {"rev-vdW-DF2": [-0.63, -0.22, -0.14, -0.06], "r²SCAN+rVV10": [-0.72, -0.3, -0.23, -0.15], "optB88-vdW": [-0.65, -0.24, -0.16, -0.08], "RPBE": [-0.46, -0.05, 0.03, 0.11]}, "agreement": "The functionals disagree on the sign at 300 °C, where they differ by up to 0.26 eV, or 186% of its mean size."}, "H2": "none"}, "decomposition_in_the_gas": {"method": "Single points in Gaussian bases in our DFT code, on PBE0-D3(BJ) structures, for the single steps that a search with the learned potential OrbMol-v2 found likeliest. Saddles have transition-state theory's rates, and bonds that break without one a ceiling, from rejoining at every collision. The rates are for 10 Pa of the vapour in 100 Pa of N2, and are forward ones alone, so less is lost where the products rejoin. Surfaces, chains and routes of several steps aren't counted, and can be far faster. Against 5 measured rates of silanes' and aluminium alkyls' eliminations at high pressure, the rates were off by a mean factor of 18.1 in ωB97M-V, 19.8 in PBE0-D3(BJ) and 86.0 in r²SCAN-D4. As free-energy barriers, in ωB97M-V, 8 differences between them of over 0.2 eV (0.68 on average) were 29% off, and 100% had the right sign. So ωB97M-V missed our pass mark (tenfold, with differences under 50% off and 85% right in sign). No transition metal's rate was checked, nor the slowing at low pressure. These rates aren't in the simulation.", "Ni(iPr-amd)2": {"no_result": "It isn't given here."}, "AlCl3": {"fastest_at_400_°C": "AlCl3 → AlCl2 + Cl", "log10 of a ceiling on the calculated channels' forward rate per second at 200, 300 and 400 °C": {"ωB97M-V": [-40.4, -30.4, -24.0], "PBE0-D3(BJ)": [-38.6, -28.8, -22.6], "r²SCAN-D4": [-38.8, -29.1, -22.9], "ωB97M(2)": [-39.3, -29.6, -23.4], "CCSD(T)": [-39.3, -29.6, -23.4]}, "notes_on_the_results": {"doubts": ["The splitting of Al2Cl6 isn't counted as decomposition. In ωB97M-V, 0.134% of the formula units in 10 Pa are single AlCl3 at 100 °C, and 99.8% at 400 °C. The total lacks their reactions with each other, and the oligomers' own channels."]}}, "H2": {"fastest_at_400_°C": "H2 → 2 H", "log10 of a ceiling on the calculated channels' forward rate per second at 200, 300 and 400 °C": {"ωB97M-V": [-39.8, -31.6, -25.8], "PBE0-D3(BJ)": [-38.0, -30.1, -24.5], "r²SCAN-D4": [-39.4, -31.3, -25.6], "ωB97M(2)": [-39.8, -31.6, -25.8], "CCSD(T)": [-40.2, -31.9, -26.1]}}}}, "simulated_growth": {"about": "Simulated every 25 °C. Growth is the metal's atoms a nm² in the last cycle, and counts from 0.15. It's unlimited, as in chemical vapour deposition, if it's over 30 or if a dose of the precursor by itself still deposits over a quarter as much after 200 to 1,900 s of it, on the shared steps, which lack any traps or routes that this cycle's add. That deposit may then still be changing, by tenfold or more. What one reactant deposits otherwise is named at about that share, and etching is a net loss of the metal. Such rates assume an endless supply of gas. Self-limited growth needn't be saturated, since the cycle may clear the residues that stop a reactant by itself. A window is where growth is self-limited, the metal's share of the deposit is within 9 at.% of the film's, the precursor doesn't go on depositing with its residues, and no foreign solid is named. One is named only if it's favoured at the end of every dose (in unlimited growth, of the precursor's), among the elements and the incomplete set of compounds, nearly all binary, that were calculated. The face also has to hold over one atom a nm² of each of its foreign elements, even if only in whole ligands, so a solid may be favoured within a window too. Of several, the one that gains most for each of its atoms is named, though another may be more stable. Where the cycles swing, and no solid passes that test in all of them, one that passes it in over half of them is named. All four functionals put every checked deposition from a halide, a carbonyl or RuO4 too far uphill, by about half of its enthalpy's mean size, so a lack of growth, or etching, may be false even where they agree.", "doubt": "As the precursor lands, a ligand already lets go of much of its hold on the metal, so its binding includes that, and its first barriers aren't those of the whole molecule. Whether a search finds such a form is partly chance, and can make similar precursors' binding differ by over 2 eV. The precursor's carbon has no sink in the model's main runs, so any that stays shuts the face, and limits the growth by assumption. A lack of deposition by the precursor alone, or a window's upper end, is therefore no sign that it's stable. In the other limit, if its carbon can also become graphite with no barrier, which may be too easy, the precursor alone first goes on depositing at 450 °C in rev-vdW-DF2. Only bare C atoms and chains become graphite, so any other fragments can jam the face, and delay that by over 100 K.", "rev-vdW-DF2": {"outcomes": {"50 to 200 °C": "no growth of NiAl, with solid AlN favoured", "225 to 325 °C": "self-limited growth, off the film's composition, with solid AlN favoured", "350 to 650 °C": "self-limited growth, off the film's composition"}, "°C": [100, 150, 200, 250, 300, 350, 400], "Ni in a cycle": [0, 0.092, 0.075, 0.48, 3.0, 3.6, 3.6], "Al in a cycle": [0, 0, 0.046, 0.28, 1.0, 1.2, 1.2], "Ni from the precursor alone, with no sink for its carbon": [0, 0.014, 0, 0, 0, 0, 0], "Ni from the precursor alone, if its residues can form solids, and its carbon graphite, with no barrier": [0, 0.014, 0.0052, 0.025, 0.015, 0, 0.019], "still_changing_in_the_last_cycle": "150 to 175 °C", "earlier_cycles_that_did_grow_where_the_last_doesn't,_if_ten_or_more": {"175 °C": 10, "200 °C": 17}, "C left in broken ligands by its first dose": [16, 15, 11, 11, 7.4, 6.0, 6.1], "at_200_°C_where_the_cycles_give_no_growth": {"left_on_each_nm2": {"NH*": 7.9, "Cl*": 1.4, "CH3CC*": 0.1, "CHCC*": 0.091}, "most_limiting_step": "NH2* + H* → NH3*, in the dose and purge of H2. Its barrier on the bare face is 1.02 eV. Made ten times faster both ways, it raises the growth a few cycles later from 0.075 to 0.33, the most of 35 tried that pile up no residue. Over the last 20 of 200 more cycles the mean growth is 0.31 with that haste, and 0.075 without."}}, "r²SCAN+rVV10": {"outcomes": {"50 to 200 °C": "no growth of NiAl, with solid AlN favoured", "225 to 350 °C": "self-limited growth, off the film's composition, with solid AlN favoured", "375 to 550 °C": "self-limited growth, off the film's composition", "575 to 600 °C": "self-limited growth, off the film's composition; a dose converts or removes nearly all of the main solid within reach, so the amounts may depend on that assumed depth", "625 to 650 °C": "self-limited growth, off the film's composition"}, "°C": [100, 150, 200, 250, 300, 350, 400], "Ni in a cycle": [0, 0.14, 0.066, 0.47, 1.6, 2.3, 2.3], "Al in a cycle": [0, 0, 0, 0.21, 1.0, 0.79, 0.77], "Ni from the precursor alone, with no sink for its carbon": [0, 0, 0, 0, 0, 0, 0], "Ni from the precursor alone, if its residues can form solids, and its carbon graphite, with no barrier": [0, 0, 0, 0, 0.0092, 0, 0], "still_changing_in_the_last_cycle": "175 °C", "earlier_cycles_that_did_grow_where_the_last_doesn't,_if_ten_or_more": {"150 °C": 63, "175 °C": 11, "200 °C": 15}, "C left in broken ligands by its first dose": [16, 16, 12, 11, 10, 10, 9.9], "at_200_°C_where_the_cycles_give_no_growth": {"left_on_each_nm2": {"Cl*": 8.2, "NH*": 8.1, "CHCC*": 0.069}, "most_limiting_step": "NH2* + H* → NH3*, in the dose and purge of H2. Its barrier on the bare face is 1.12 eV. Made ten times faster both ways, it raises the growth a few cycles later from 0.066 to 0.42, the most of 26 tried that pile up no residue. Over the last 20 of 200 more cycles the mean growth is 0.46 with that haste, and 0.066 without."}}, "optB88-vdW": {"outcomes": {"50 to 275 °C": "no growth of NiAl, with solid AlN favoured", "300 to 525 °C": "self-limited growth, off the film's composition, with solid AlN favoured", "550 to 650 °C": "self-limited growth, off the film's composition"}, "°C": [100, 150, 200, 250, 300, 350, 400], "Ni in a cycle": [0.015, 0.1, 0.0053, 0.033, 0.24, 0.78, 1.7], "Al in a cycle": [0, 0, 0.018, 0.019, 0.093, 0.26, 0.57], "Ni from the precursor alone, with no sink for its carbon": [0, 0.026, 0.023, 0, 0, 0, 0], "Ni from the precursor alone, if its residues can form solids, and its carbon graphite, with no barrier": [0, 0.026, 0.023, 0.015, 0.02, 0, 0.012], "still_changing_in_the_last_cycle": "175 °C", "earlier_cycles_that_did_grow_where_the_last_doesn't,_if_ten_or_more": {"150 °C": 12, "200 °C": 12}, "C left in broken ligands by its first dose": [13, 15, 10, 7.7, 2.6, 2.0, 2.3], "at_275_°C_where_the_cycles_give_no_growth": {"left_on_each_nm2": {"NH*": 8.2, "N*": 0.19, "Cl*": 0.066}, "most_limiting_step": "NH2* + H* → NH3*, in the dose and purge of H2. Its barrier on the bare face is 1.03 eV. Made ten times faster both ways, it raises the growth a few cycles later from 0.13 to 0.83, the most of 42 tried that pile up no residue. Over the last 20 of 200 more cycles the mean growth is 0.83 with that haste, and 0.13 without."}}, "RPBE": {"outcomes": {"50 to 475 °C": "no growth of NiAl", "500 to 575 °C": "etching", "600 to 650 °C": "etching; a dose converts or removes nearly all of the main solid within reach, so the amounts may depend on that assumed depth"}, "°C": [100, 150, 200, 250, 300, 350, 400], "Ni in a cycle": [0, 0, 0, 0, 0, 0, -0.0075], "Al in a cycle": [0, 0, 0, 0, 0, -0.013, -0.0086], "Ni from the precursor alone, with no sink for its carbon": [0, 0, 0, 0, 0, 0, 0], "Ni from the precursor alone, if its residues can form solids, and its carbon graphite, with no barrier": [0, 0, 0, 0, 0, 0, 0], "still_changing_in_the_last_cycle": "350 and 400 to 425 °C", "where_the_film_loses_almost_only_Al,_which_can't_last": "325 and 375 °C", "C left in broken ligands by its first dose": [0, 0, 0, 0, 0, 0, 0], "at_400_°C_where_the_cycles_give_no_growth": {"left_on_each_nm2": {"Ni*": 1.2}}}, "rev-vdW-DF2, if every adsorbate crowds every other": {"50 to 350 °C": "no growth of NiAl, with solid AlN favoured", "375 to 425 °C": "self-limited growth, off the film's composition, with solid AlN favoured", "450 °C": "self-limited growth, off the film's composition", "475 to 500 °C": "unlimited growth, off the film's composition, with solid C favoured", "525 °C": "self-limited growth, off the film's composition; the precursor by itself deposits more if its residues can form Ni3C (which is unstable to its elements at 300 °C, and so stands for an impure film)", "550 to 650 °C": "self-limited growth, off the film's composition"}, "rev-vdW-DF2, if a metal atom can join or leave the film with one halogen, as at a kink": {"50 to 200 °C": "no growth of NiAl, with solid AlN favoured", "225 to 325 °C": "self-limited growth, off the film's composition, with solid AlN favoured", "350 to 650 °C": "self-limited growth, off the film's composition"}}, "one_simulated_cycle": {"about": "Cycle 15 of rev-vdW-DF2's simulation at 325 °C, on each nm². Only the largest amounts are given.", "doses": [{"dose": "Ni(iPr-amd)2", "gases_given_off_less_taken_up": {"H2(g)": 11, "CH3CN(g)": 4.1, "CH3CHCH2(g)": 4.1, "Ni(iPr-amd)2(g)": -3.5, "HiPr-amd(g)": 2.1, "CH3CCH(g)": 1.7, "HCN(g)": 0.78}, "left_after_its_purge": {"N*": 3.9, "C2*": 1.8, "Ni*": 1.1, "CHCC*": 0.76, "CN*": 0.31, "NH*": 0.22}, "change_in_solids": {"Ni(s)": 2.5, "Ni3Al(s)": 0.035}}, {"dose": "AlCl3", "gases_given_off_less_taken_up": {"AlCl3(g)": -0.8, "HCN(g)": 0.54, "HCl(g)": 0.2, "[AlCl3]2(g)": -0.18, "H2(g)": 0.091, "C2H2(g)": 0.022}, "left_after_its_purge": {"N*": 3.5, "Cl*": 3.3, "C2*": 2.6, "CN*": 0.41, "Ni*": 0.22}, "change_in_solids": {"Ni(s)": -2.5, "Ni3Al(s)": 1.1}}, {"dose": "H2", "gases_given_off_less_taken_up": {"H2(g)": -6.3, "HCl(g)": 3.3, "HCN(g)": 1.9, "C2H2(g)": 0.8, "NH3(g)": 0.76, "C2H4(g)": 0.38, "CH3CCH(g)": 0.35}, "left_after_its_purge": {"N*": 1.1, "Ni*": 0.23}, "change_in_solids": {}}]}, "simulated_window_up_to_400_°C": {"rev-vdW-DF2": "none", "r²SCAN+rVV10": "none", "optB88-vdW": "none", "RPBE": "none", "agreement": "No functional has one.", "rev-vdW-DF2, if every adsorbate crowds every other": "none", "rev-vdW-DF2, if a metal atom can join or leave the film with one halogen, as at a kink": "none", "self-limited growth, without the window's other conditions": {"rev-vdW-DF2": "225 to 400 °C", "r²SCAN+rVV10": "225 to 400 °C", "optB88-vdW": "300 to 400 °C", "RPBE": "none"}}}